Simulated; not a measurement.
{"formula": "La3Rh8Sn", "space_group": "R3m", "property": "orbital make-up of the electronic states", "method": {"name": "r²SCAN, with Löwdin's projections of the states", "program": "our DFT code", "known_error": "In our tests on 61 crystals, our DFT code and VASP agreed within 0.05 eV on a centre and 1 point on a share nine times in ten, but another choice of orbitals often changes a share by 10 to 60% of itself, and typically moves a centre by 0.1 eV, or by 0.3 for an early metal's d and 0.7 for a metal's p."}, "notes": ["Our DFT code projects the states on free atoms' orbitals, made orthogonal by Löwdin's method, and our own script averages over energy, so counts and shares are approximate.", "A shell's centre is the mean energy of the middle 80% of its filled states, over all its element's atoms, and its marks are the means around their 10% and 90% points. Its count includes its share of the bonds, so a formally empty shell has one too.", "Energies are from the Fermi level, and states are counted down to −12 eV, or −17 for La 5d, Sn 5s and Sn 5p. A shell may have gaps between its marks, so its centre is a mean and needn't be a level. Weight in a distant band can pull a mark far out, and the centre too.", "Densities of states are of both spins, and are converged to about 5%, except beside narrow peaks and in dips. Those at the Fermi level are averaged over about 0.1 eV, so beside a steep edge they take in its tail.", "The rest of the states lies in shells that aren't named, such as most elements' outer s, or in no orbital, as between the atoms. Most metals' empty p shells aren't projected on, so their neighbours' counts and shares take in part of that weight.", "The d shell of La is wide enough to take in part of the neighbours' states, so its weight in the filled states and at the Fermi level can be too high.", "The f shell of La is empty in the free atom, so its count is mixed in from other states, and its weight in the filled states and at the Fermi level depends much on the projection.", "These states are calculated without spin–orbit coupling, which would split Sn 5p."], "values": {"filled_shells": {"La 5d": {"electrons_per_atom": 2.3, "centre_eV": -2.52, "lower_mark_eV": -4.9, "upper_mark_eV": -0.7}, "La 4f": {"electrons_per_atom": 0.2, "centre_eV": -1.66, "lower_mark_eV": -3.7, "upper_mark_eV": -0.3}, "Rh 4d": {"electrons_per_atom": 8.2, "centre_eV": -2.21, "lower_mark_eV": -4.1, "upper_mark_eV": -0.5}, "Sn 5s": {"electrons_per_atom": 1.5, "centre_eV": -7.26, "lower_mark_eV": -8.3, "upper_mark_eV": -1.0}, "Sn 5p": {"electrons_per_atom": 2.3, "centre_eV": -3.52, "lower_mark_eV": -6.0, "upper_mark_eV": -1.3}}, "states_at_the_fermi_level_per_eV_per_atom": 0.71, "mean_states_per_eV_per_atom_in_ranges_from_the_fermi_level": {"−1.5 to 0 eV": 1.51, "−0.3 to 0 eV": 1.36, "0 to 0.3 eV": 0.53, "0 to 1.5 eV": 0.55}, "shares_at_the_fermi_level_percent": {"Rh 4d": 74, "La 5d": 12, "Sn 5p": 3, "La 4f": 2, "Sn 5s": 1, "the rest": 8}, "states_at_the_fermi_level_per_eV_per_atom_of_its_element": {"La 5d": 0.35, "La 4f": 0.053, "Rh 4d": 0.79, "Sn 5s": 0.086, "Sn 5p": 0.25}}, "structure": {"cell": {"a": 5.377, "c": 26.345}, "sites": [["La", "3a", 0, 0, 0], ["La", "3a", 0, 0, 0.1268], ["La", "3a", 0, 0, 0.5064], ["Rh", "3a", 0, 0, 0.3137], ["Rh", "3a", 0, 0, 0.8143], ["Rh", "9b", 0.1663, 0.8337, 0.8995], ["Rh", "9b", 0.1682, 0.8318, 0.3961], ["Sn", "3a", 0, 0, 0.6303]], "relaxed_in": "r²SCAN", "starting_structure": "a calculated one from the Alexandria database"}, "ground_state": {"method": "r²SCAN", "program": "our DFT code", "energy_above_hull_meV_per_atom": 71, "magnetic_order": "none"}, "notes_on_the_results": {"notes": ["Within 1.5 eV of the Fermi level the density of states, per eV and atom and averaged over about 0.1 eV, is highest (2.54) at −0.80 eV. It stays above half of that from −1.38 to −0.63 eV. Within 1.5 eV of the Fermi level it is lowest (0.43) at +0.40 eV."]}, "run_times": {"this_property": ["Our DFT code, r²SCAN single point with density of states (12 atoms, 8×8×8 k-mesh, 14×14×14 k-mesh for the density of states): 85 s on 16 vCPUs (AMD EPYC)."]}}